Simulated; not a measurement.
{"formula": "C28H18N4O4S4", "space_group": "P-1", "property": "effective masses", "method": {"name": "r²SCAN+rVV10 without spin–orbit coupling or phonons, as the bare bands' conductivity masses, averaged over each edge's carriers at 300 K", "program": "The DFT code and BoltzTraP2 26.3.1"}, "notes": ["A carrier's mass is the harmonic mean over directions.", "The distance to the next band is the least at one k-point, among the states within 0.1 eV of the edge.", "A density-of-states mass gives the effective density of states at 300 K, and can lie under the conductivity mass where a band isn't parabolic.", "Values are capped at 50 mₑ. A heavier mass is only rough, and the interpolation's noise can make it far too light.", "Coordinates of k are in the reciprocal axes of the conventional cell."], "caution": "The crystal's structure or ground state is in some doubt; see the notes after the results.", "structure": {"cell": {"a": 5.255, "b": 8.506, "c": 14.138, "alpha": 80.17, "beta": 86.37, "gamma": 84.47}, "sites": [["C", "2i", 0.0192, 0.0069, 0.0504], ["C", "2i", 0.0691, 0.9062, 0.4123], ["C", "2i", 0.084, 0.0358, 0.2423], ["C", "2i", 0.096, 0.4769, 0.6572], ["C", "2i", 0.1133, 0.047, 0.7804], ["C", "2i", 0.1018, 0.0565, 0.3467], ["C", "2i", 0.1445, 0.0612, 0.8749], ["C", "2i", 0.2195, 0.0869, 0.0753], ["C", "2i", 0.2516, 0.102, 0.1699], ["C", "2i", 0.2547, 0.5334, 0.7941], ["C", "2i", 0.3375, 0.119, 0.3669], ["C", "2i", 0.3716, 0.4284, 0.629], ["C", "2i", 0.4473, 0.4189, 0.7883], ["C", "2i", 0.4705, 0.4964, 0.9545], ["H", "2i", -0.003, 0.3727, 0.6904], ["H", "2i", -0.0036, 0.5403, 0.5948], ["H", "2i", 0.0575, 0.8573, 0.6356], ["H", "2i", 0.2458, 0.1, 0.7248], ["H", "2i", 0.3009, 0.126, 0.8896], ["H", "2i", 0.3537, 0.1414, 0.0209], ["H", "2i", 0.3817, 0.3469, 0.577], ["H", "2i", 0.4071, 0.167, 0.1859], ["H", "2i", 0.4705, 0.5348, 0.5999], ["O", "2i", 0.0847, 0.587, 0.7248], ["O", "2i", 0.5034, 0.3425, 0.7115], ["N", "2i", 0.0373, 0.7873, 0.4626], ["N", "2i", 0.4771, 0.8315, 0.6161], ["S", "2i", 0.215, 0.6181, 0.899], ["S", "2i", 0.356, 0.6362, 0.1138]], "relaxed_in": "r²SCAN+rVV10", "starting_structure": "a measured one from the Crystallography Open Database"}, "values": {"electron_mass_mₑ": 3.1, "electron_masses_by_direction_mₑ": {"at 6° from a": 1.6, "at 12° from c": 4.5, "at 11° from the normal to the ac plane": 7.5}, "electron_density_of_states_mass_mₑ": 2.7, "effective_density_of_conduction_states_at_300_K_per_cm3": 1.1e+20, "conduction_bottom_at": "zone-boundary point k = (0.5, 0, 0.5)", "distance_to_the_next_conduction_band_eV": 0.27, "hole_mass_mₑ": 9.6, "hole_masses_by_direction_mₑ": {"along b": 5.9, "at 3° from the normal to the bc plane": 7.0, "normal to the ab plane": "over 50"}, "hole_density_of_states_mass_mₑ": 6.0, "effective_density_of_valence_states_at_300_K_per_cm3": 3.7e+20, "valence_top_at": "zone-boundary point k = (0, 0.5, 0.5)", "distance_to_the_next_valence_band_eV": 1.0}, "ground_state": {"method": "r²SCAN+rVV10", "program": "dft", "energy_above_hull_meV_per_atom": 369, "magnetic_order": "none"}, "notes_on_the_results": {"notes": ["Holes, whose edge lies at the zone-boundary point k = (0, 0.5, 0.5): 5.91 mₑ along b, 6.96 at 3° from the normal to the bc plane and 5900 normal to the ab plane, with a harmonic mean of 9.59. Their density-of-states mass, with all bands and valleys, is 6.05 mₑ. At the edge's own wavevector, the next band lies 1.22 eV lower. Among the states within 0.1 eV of the edge, that vertical distance falls to about 1.00 eV.", "The remaining notes are on the crystal's structure and ground state.", "Its volume ends 7% smaller than in the measured structure from which it began. The calculation leaves out thermal and zero-point expansion.", "In our tests on crystals of molecules, so narrow a gap in r²SCAN+rVV10 was typically 25 to 40% narrower than HSE06's, which may itself be too narrow."], "on_the_method": {"known_error": "We have no test on crystals of molecules or on bands as narrow as its electrons' and holes', whose masses depend strongly on the functional, and whose real carriers often hop as small polarons."}}, "run_times": {"this_property": ["r²SCAN+rVV10 single point with band energies, 4 runs (58 atoms, 20 k-points): from 20 s (bands at 50 k-points) to 53 s (bands at 320 k-points) on 16 vCPUs (AMD EPYC), summing to 2.5 min.", "BoltzTraP2, band interpolation and Boltzmann transport (58 atoms, 3 bands, 238 irreducible k-points): 2 s on 4 vCPUs (AMD EPYC).", "Together these used 41 vCPU-minutes."]}}